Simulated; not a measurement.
{"formula": "MgB2C2", "space_group": "Cmce", "property": "point defect", "of": {"defect": "Al on Mg's site", "site": ["Mg", "8d", 0.1523, 0, 0]}, "method": {"name": "r²SCAN supercell at one k-point, searched from several starting structures in PBEsol, corrected for its size, and set against HSE06's band edges", "program": "VASP 6.6.1, with our DFT code for the band edges and the permittivity, and pydefect 0.10.1 for the correction", "known_error": "Twenty donors' levels were 0.15 eV from measured ones on average, but the seven deeper than 0.1 eV were 0.4 off and the worst 1.4; formation energies were 0.5 eV off for Schottky and Frenkel pairs, nearly all in halides, and a like calculation of neutral oxygen vacancies was 0.8 eV off."}, "notes": ["Charges from +1 to −1 were calculated, in a supercell of 120 atoms whose images lie 10.3 Å apart. There, at one mean-value k-point, away from Γ, VASP relaxed nine defect structures with PBEsol, and then, with r²SCAN, the best at each charge that the defect held. A relaxation stops, often at its first step in the second functional, once it is predicted to gain under 4 meV more in the first or 8 meV in the second, and that gain is counted. One that runs out of steps may have up to 50 meV left. The size correction (after Kumagai and Oba) uses a static permittivity of 9.4 to 14.5 by axis. Of two sites it is on the one that is lowest at a charge of +1, by 0.49 eV in PBEsol. Its other charges were started only there, and on another site its levels may differ.", "Only the nearest neighbours are listed, so longer bonds may be left out.", "The remaining notes are on the crystal's structure and ground state.", "The gap in r²SCAN is typically 20 to 30% too narrow, by our tests."], "caution": "Some of these results are doubtful; see the notes after them.", "structure": {"cell": {"a": 10.881, "b": 9.429, "c": 7.413}, "sites": [["Mg", "8d", 0.1523, 0, 0], ["Mg", "8f", 0, 0.221, 0.4893], ["B", "8e", 0.25, 0.0941, 0.25], ["B", "8f", 0, 0.0883, 0.2242], ["B", "16g", 0.1278, 0.1592, 0.7448], ["C", "8e", 0.25, 0.4267, 0.25], ["C", "8f", 0, 0.0795, 0.7696], ["C", "16g", 0.1245, 0.1746, 0.2238]], "relaxed_in": "r²SCAN", "starting_structure": "a calculated one from the Materials Project"}, "values": {"host_band_gap_eV": 1.89, "stable_charges": [1, 0], "transition_levels": [{"charges": "+1/0", "above_valence_band_eV": 1.84, "below_conduction_band_eV": 0.05, "kind": "shallow donor"}], "formation_energy_with_fermi_level_at_valence_band_top_eV": {"+1": -0.47, "0": 1.37}, "formation_energy_with_fermi_level_in_mid_gap_eV": 0.48, "growth_for_these_energies": {"favours_the_defect": "most", "chemical_potentials_from_elements_at_0_K_eV": {"Al": -0.45, "Mg": -0.78}, "in_equilibrium_with": ["elemental C", "solid Al₃BC₃ from the Materials Project", "solid MgB₁₂C₂ from the Materials Project"]}}, "ground_state": {"method": "r²SCAN", "program": "our DFT code", "energy_above_hull_meV_per_atom": 0, "magnetic_order": "none"}, "notes_on_the_results": {"notes": ["Aligned by the mean electrostatic potential, HSE06's valence-band top lies 0.53 eV below r²SCAN's, and its conduction-band bottom 0.06 eV above r²SCAN's, whose gap is 1.31 eV with the supercell's settings. Unless it is said below, a deep level stays put while those edges move, so its depth changes by that edge's shift.", "The level (+1/0) is shallow: no deeper state of its electron was found by a search that began in PBEsol, and a hydrogen-like model with a calculated band mass of 0.62 free-electron masses binds it by roughly 0.054 eV.", "At a charge of +1, it has 6 C at 2.12 to 2.43 Å and 6 B at 2.26 to 2.45 Å, where Mg had 6 C at 2.25 to 2.49 Å and 6 B at 2.31 to 2.49 Å.", "At a charge of −1 the extra electrons spread widely from each of the search's usual starting structures that settled in PBEsol, whose conduction band lies too low. So four distorted starting structures were relaxed again at a k-point where that band lies 0.22 eV higher. None gave a settled structure with those electrons localised in the gap. A DX centre isn't ruled out.", "With the Fermi level less than 0.47 eV above the valence-band top its energy is below zero, so it would form until it had pushed the Fermi level back."]}, "run_times": {"this_property": ["Our DFT code, r²SCAN single point (40 atoms, 32 k-points): 12 s on 4 vCPUs (AMD EPYC).", "Our DFT code, HSE06 single point with band energies (40 atoms, 48 k-points, bands at 3 k-points): 4.1 min on 16 vCPUs (AMD EPYC).", "Our DFT code, r²SCAN single point with band energies (40 atoms, 48 k-points, bands at 4 k-points): 7 s on 16 vCPUs (AMD EPYC).", "Our DFT code, r²SCAN DFPT Γ-point phonons, permittivity and Born charges with their ground state (40 atoms, 72 k-points, further k-points of its own for the field's response): 3.1 min on 16 vCPUs (AMD EPYC).", "pydefect, finite-size charge corrections, 8 runs: 2 to 3 s each on 4 vCPUs (AMD EPYC), summing to 19 s.", "Its runs, timed or not, include those on the perfect crystal, and any on an element, but not those behind its hull of competing phases."]}}